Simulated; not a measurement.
{"formula": "PaPd6In", "space_group": "P4/mmm", "property": "electric field gradients and quadrupole couplings", "method": {"name": "r²SCAN", "program": "our DFT code", "known_error": "In our tests on 74 crystals, 83 quadrupole couplings of various elements lay typically 10% from the measured ones, and within 25% four times in five, though small ones can be far off."}, "notes": ["The gradients are for atoms at rest. Vzz is the tensor's principal value of largest size. A coupling is the size of eQVzz/h, for the isotope's tabulated quadrupole moment Q (Stone, IAEA, INDC(NDS)-0833, 2021). A site's number counts its element's sites in the structure's order.", "Spin–orbit coupling is left out, which can move the gradients at and beside Pa and In. In our tests it moved some heavy elements' by next to nothing, and Bi's in Bi₂Se₃ by over half.", "The remaining notes are on the crystal's structure and ground state.", "Few compounds of Pa have been made, so a missing competing phase is likelier than usual.", "DFT can miss strong correlation in the 5f bands of protactinium, so the real states at the Fermi level may be quite different."], "caution": "Some of these results are doubtful; see the notes after them.", "values": {"sites": {"Pa": {"Vzz_1e21_V_per_m2": null}, "Pd1": {"Vzz_1e21_V_per_m2": -12.6, "asymmetry": 0.0, "isotope": "105Pd", "quadrupole_coupling_size_MHz": 201, "highest_NQR_line_MHz": 60.4}, "Pd2": {"Vzz_1e21_V_per_m2": -7.74, "asymmetry": 0.0, "isotope": "105Pd", "quadrupole_coupling_size_MHz": 124, "highest_NQR_line_MHz": 37.1}, "Pd3": {"Vzz_1e21_V_per_m2": -10.7, "asymmetry": 0.19, "isotope": "105Pd", "quadrupole_coupling_size_MHz": 171, "highest_NQR_line_MHz": 51.0}, "In": {"Vzz_1e21_V_per_m2": 0.52, "asymmetry": 0.0, "Vzz_axis": "along c", "isotope": "115In", "quadrupole_coupling_size_MHz": 9.68, "highest_NQR_line_MHz": 1.61}}}, "structure": {"cell": {"a": 4.078, "c": 8.043}, "sites": [["Pa", "1a", 0, 0, 0], ["Pd", "1c", 0.5, 0.5, 0], ["Pd", "1d", 0.5, 0.5, 0.5], ["Pd", "4i", 0, 0.5, 0.2471], ["In", "1b", 0, 0, 0.5]], "relaxed_in": "r²SCAN", "starting_structure": "a calculated one from the Alexandria database"}, "ground_state": {"method": "r²SCAN", "program": "our DFT code", "energy_above_hull_meV_per_atom": 0, "magnetic_order": "none"}, "notes_on_the_results": {"notes": ["In 10²¹ V/m², Vzz comes out as +7.72 (asymmetry 0.00) at Pa. That isn't given as a value, since the f shell may be partly filled, and this calculation can't be relied on for which of its orbitals are filled.", "By Löwdin's projections, In's p orbital along the axis of Vzz holds 0.68 electrons, and the two across it 0.67 each on average. These counts move charge from anions to cations, so they compare only between sites with like neighbours, and to about 0.03 electron. In our tests an imbalance of under 0.2 electron followed the gradient poorly.", "The gradient at Pd1, Pd2 and Pd3 is what is left of large parts that cancel. In our repeats of gradients over 0.3 × 10²¹ V/m² that passed our other checks, our DFT code's and VASP's sizes differed by over a quarter at 3 of 36 sites of Pd and 12 of 55 of Pt.", "At Pd1, Pd2 and Pd3, a coarser mesh of k-points may change the gradient by up to a quarter, or by 0.04 × 10²¹ V/m² where it is small."]}, "run_times": {"this_property": ["Our DFT code, r²SCAN single point with electric field gradients (8 atoms, 2,744 k-points): 35 s on 16 vCPUs (Intel Xeon).", "Our DFT code, r²SCAN single point with electric field gradients (8 atoms, 1,352 k-points): 1.9 min on 4 vCPUs (Intel Xeon).", "Our DFT code, r²SCAN single point (8 atoms, 648 k-points): 72 s on 4 vCPUs (Intel Xeon).", "Together these used 22 vCPU-minutes."]}}